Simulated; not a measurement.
{"formula": "Pa2GeAs3", "space_group": "P-4m2", "property": "relaxed structure and formation energy", "method": {"name": "r²SCAN", "program": "dft", "known_error": "On compounds of Pa to Cm in our tests, with or without rVV10, it missed over 50 measured formation enthalpies by 0.07 to 0.08 eV per atom and 147 volumes by 2.2% on average. Its competing phases and elements may have used any of our builds. Put on one zero, their energies agreed within 0.13 meV per atom in nine of ten, but about one magnetic run in fifty ended in another state."}, "notes": ["A learned potential took the relaxation's first steps, and DFT finished it. No distortion of lower symmetry was looked for, except any that an order of spins or orbitals brings, so the crystal may be unstable against one.", "The values with spin–orbit coupling rest on a further run, with no atom moved. All the others leave it out. With Pa to Cm we haven't tested the coupling's effect on the formation energy against measurement, and it can differ much between functionals and between programs.", "The hull is built from a list of measured and predicted phases of these elements, in the same method. Most of those were relaxed by a learned potential and then loosely by DFT, which in a few left the potential's cell as it was.", "In our tests the cohesive energies of Th to Cm missed by up to 1 eV per atom.", "The states at the Fermi level are averaged over about 0.1 eV.", "A label such as As1 counts that element's sites, in the structure's order.", "Our list of phases has no other structure of this formula, so none was compared.", "Few compounds of Pa have been made, so a missing competing phase is likelier than usual.", "Protactinium has no stable isotope, so this crystal is radioactive.", "DFT can miss strong correlation in the 5f bands of protactinium, so the real states at the Fermi level may be quite different."], "structure": {"cell": {"a": 3.99, "c": 8.223}, "sites": [["Pa", "2g", 0, 0.5, 0.2826], ["Ge", "1a", 0, 0, 0], ["As", "1b", 0.5, 0.5, 0], ["As", "2g", 0, 0.5, 0.6396]], "relaxed_in": "r²SCAN", "before_relaxation": {"source": "a calculated one from the Alexandria database", "space_group": "P-4m2", "cell": {"a": 4.012, "c": 8.173}, "sites": [["Pa", "2g", 0, 0.5, 0.2849], ["Ge", "1a", 0, 0, 0], ["As", "1b", 0.5, 0.5, 0], ["As", "2g", 0, 0.5, 0.6435]]}}, "values": {"formation_energy_eV_per_atom": -0.975, "energy_above_hull_meV_per_atom": 0, "cohesive_energy_eV_per_atom": 5.18, "band_gap_eV": 0.0, "states_at_fermi_level_per_eV_per_atom": 0.53, "unenhanced_sommerfeld_coefficient_mJ_per_K2_per_mol_of_atoms": 1.26, "density_g_per_cm3": 9.63, "volume_Å3_per_atom": 21.82, "magnetic_order": "none", "formation_energy_with_spin_orbit_eV_per_atom": -0.998, "band_gap_with_spin_orbit_eV": 0.0, "states_at_fermi_level_with_spin_orbit_per_eV_per_atom": 0.58, "dimensions_of_bonding": 3, "is_polar": false, "nearest_neighbours_Å": {"Ge–As": 2.82, "Pa–As": 2.89}, "neighbours": {"Pa": "7 As (4 at 2.89, 1 at 2.94 and 2 at 3.06 Å) and 2 Ge at 3.06 Å", "Ge": "4 As at 2.82 Å and 4 Pa at 3.06 Å", "As1": "4 Ge at 2.82 Å and 4 Pa at 3.06 Å", "As2": "5 Pa (4 at 2.89 and 1 at 2.94 Å)"}, "shortest_distances_of_other_pairs_Å": {"Pa–Pa": 3.99, "Ge–Ge": 3.99}, "lowest_mixture_of_other_formulas": [{"formula": "PaAs2", "space_group": "P4/nmm", "share_of_atoms": 0.5, "formation_energy_eV_per_atom": -1.062, "structure_is_from": "the Materials Project"}, {"formula": "PaGeAs", "space_group": "I4/mmm", "share_of_atoms": 0.5, "formation_energy_eV_per_atom": -0.869, "structure_is_from": "OQMD"}], "energy_above_that_mixture_meV_per_atom": -9}, "notes_on_the_results": {"notes": ["Through its 7 As, Pa shares faces with 2 Pa, edges with 6 Pa and 2 Ge, and corners with 8 Pa and 4 Ge. Through its 4 As, Ge shares edges with 4 Pa and 4 Ge, and corners with 8 Pa and 4 Ge (Ge–As–Ge 180°).", "The formation energy is relative to tetragonal Pa, diamond Ge and black As (not its usual form).", "The relaxed crystal is itself among the listed phases, one from Alexandria.", "No lower state came from starting with parallel or opposed spins."]}, "run_times": {"relaxation_and_ground_state": ["The learned potential PET-MAD, first guess at the structure, which DFT may not use (6 atoms): 11 s on 4 vCPUs (Intel Xeon).", "r²SCAN single point, 13 runs: from 5 s (6 atoms, 294 k-points, light settings) to 18 s (12 atoms, 150 k-points, spin-polarised, light settings) on 4 vCPUs (AMD EPYC), summing to 2.1 min.", "r²SCAN single point (12 atoms, 192 k-points, spin-polarised, light settings): 17 s on 16 vCPUs (Intel Xeon).", "r²SCAN relaxation (6 atoms, 294 k-points, 6 steps): 9 s on 4 vCPUs (AMD EPYC).", "r²SCAN single point with band energies (6 atoms, 384 k-points, bands at 164 k-points): 11 s on 4 vCPUs (AMD EPYC).", "r²SCAN single point with density of states (6 atoms, 144 k-points, 1,152-point k-mesh for the density of states): 10 s on 4 vCPUs (AMD EPYC).", "r²SCAN+SOC single point with density of states (6 atoms, 144 k-points, 1,152-point k-mesh for the density of states): 20 s on 16 vCPUs (Intel Xeon).", "Together these used 21 vCPU-minutes."]}}